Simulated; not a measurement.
{"formula": "VRuRhGa", "space_group": "F-43m", "property": "magnetocrystalline anisotropy and orbital moments", "method": {"name": "r²SCAN with spin–orbit coupling, by second variation with a local stand-in for r²SCAN's exchange–correlation kernel in the spins' response", "program": "dft", "known_error": "We haven't tested its orbital moments against measurements."}, "notes": ["Orbital moments are means over a site's atoms, within atomic spheres, in second variation, and positive where parallel to the atom's spin.", "The finest k-mesh has 729 points, with 43 empty bands and a smearing of 0.1 eV.", "The remaining notes are on the crystal's structure and ground state.", "r²SCAN can give a metal moments that are too large, or that the real one lacks, and can choose the wrong order."], "structure": {"cell": {"a": 5.994}, "sites": [["V", "4a", 0, 0, 0], ["Ru", "4c", 0.25, 0.25, 0.25], ["Rh", "4d", 0.75, 0.75, 0.75], ["Ga", "4b", 0.5, 0.5, 0.5]], "relaxed_in": "r²SCAN", "starting_structure": "a calculated one from the Alexandria database"}, "values": {"anisotropy_constant_MJ_per_m3": null, "spin_magnetisation_T": 0.21, "orbital_moments_μB": {"spins along a": {"V": -0.003, "Ru": 0.015, "Rh": -0.012}}}, "ground_state": {"method": "r²SCAN", "program": "dft", "energy_above_hull_meV_per_atom": 49, "magnetic_order": "ferromagnetic"}, "notes_on_the_results": {"notes": ["Spin–orbit coupling is added to the collinear state by second variation. In r²SCAN the spin moments within atomic spheres are V 0.99, Ru −0.15, Rh 0.07 μB.", "The crystal and its order are cubic, so to second order in the coupling no direction is favoured. The fourth-order constant that is left isn't calculated. In a metal it is usually some hundredths of a MJ/m³, but can be much more where an atom has a large orbital moment."]}, "run_times": {"this_property": ["r²SCAN single point with force-theorem magnetic anisotropy (4 atoms, 9×9×9 k-mesh, spin-polarised): 22 s on 4 vCPUs (AMD EPYC)."]}}